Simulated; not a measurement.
{"formula": "C30H26F8S2", "space_group": "P-1", "property": "refractive index and optical absorption", "method": {"name": "r²SCAN+rVV10 by independent particles, moved to HSE06's gap, without excitons, local fields, phonons or spin–orbit coupling", "program": "dft", "known_error": "In our tests on three crystals of molecules or rare-gas atoms the refractive index was 6 to 9% too high, partly because their relaxed cells are denser than the measured ones."}, "notes": ["Local fields, which are strong in a molecule or a molecular ion, would lower the index most along its bonds, and can halve the birefringence.", "The onsets rest on HSE06's gap, which is too narrow in such crystals, and leave out excitons, which lower a real edge and so take back much of that error, or reverse it. In our two tests, that gap lay 0.3 and 0.4 eV above the measured edge of absorption.", "The remaining notes are on the crystal's structure and ground state.", "In a crystal of molecules, the gap in r²SCAN+rVV10 was typically 35 to 45% narrower than by G₀W₀ in our tests."], "caution": "Some of these results are doubtful; see the notes after them.", "structure": {"cell": {"a": 4.474, "b": 10.56, "c": 13.335, "alpha": 98.66, "beta": 93.62, "gamma": 100.28}, "sites": [["C", "2i", 0.0128, 0.1274, 0.4977], ["C", "2i", 0.2009, 0.9586, 0.5728], ["C", "2i", 0.2156, 0.0925, 0.5708], ["C", "2i", 0.2315, 0.905, 0.7492], ["C", "2i", 0.2396, 0.8458, 0.9256], ["C", "2i", 0.2054, 0.6451, 0.2471], ["C", "2i", 0.2847, 0.535, 0.2788], ["C", "2i", 0.3356, 0.3238, 0.6005], ["C", "2i", 0.3792, 0.9026, 0.6484], ["C", "2i", 0.3556, 0.7695, 0.2904], ["C", "2i", 0.402, 0.7928, 0.0097], ["C", "2i", 0.4078, 0.8527, 0.8301], ["C", "2i", 0.407, 0.2091, 0.6315], ["C", "2i", 0.405, 0.6477, 0.9843], ["C", "2i", 0.482, 0.4482, 0.6449], ["H", "2i", -0.0002, 0.8469, 0.734], ["H", "2i", 0.0124, 0.7848, 0.9048], ["H", "2i", 0.2022, 0.9437, 0.9554], ["H", "2i", 0.2072, 1.005, 0.7785], ["H", "2i", 0.1727, 0.5909, 0.9689], ["H", "2i", 0.2879, 0.811, 0.0791], ["H", "2i", 0.3885, 0.8014, 0.6172], ["H", "2i", 0.3669, 0.0844, 0.1498], ["H", "2i", 0.3634, 0.1525, 0.973], ["H", "2i", 0.4478, 0.7559, 0.7982], ["H", "2i", 0.3851, 0.0466, 0.3392], ["H", "2i", 0.474, 0.3752, 0.0828], ["H", "2i", 0.4823, 0.3865, 0.9528], ["S", "2i", 0.0551, 0.2957, 0.5009], ["F", "2i", -0.0255, 0.6304, 0.1754], ["F", "2i", 0.1337, 0.4167, 0.2369], ["F", "2i", 0.2488, 0.8659, 0.2542], ["F", "2i", 0.3972, 0.5521, 0.6134]], "relaxed_in": "r²SCAN+rVV10", "starting_structure": "a measured one from the Crystallography Open Database"}, "values": {"refractive_index_at_long_wavelengths": 1.83, "electronic_permittivity": 3.36, "refractive_index_at_589_nm": 1.92, "refractive_index_at_589_nm_by_polarisation": {"at 43° from a": 1.56, "at 38° from b": 1.98, "at 52° from b": 2.18}, "birefringence_at_long_wavelengths": 0.491, "birefringence_at_589_nm": 0.617, "abbe_number": 10, "onset_of_direct_absorption_at_1_per_μm_eV": 3.16, "onset_above_band_gap_eV": 0.35, "onset_of_direct_absorption_at_10_per_μm_eV": 3.18, "direct_absorption_at_589_nm_per_μm": 0, "efficiency_of_an_ideal_solar_cell_0.5_μm_thick_by_direct_absorption_percent": 2.1}, "ground_state": {"method": "r²SCAN+rVV10", "program": "dft", "energy_above_hull_meV_per_atom": 197, "magnetic_order": "none"}, "notes_on_the_results": {"notes": ["Every transition is moved up by 0.59 eV, which makes the least direct gap 3.16 eV, as in HSE06. The band gap in HSE06 is 2.81 eV, and without phonons nothing is absorbed between the two.", "The transition across r²SCAN+rVV10's least direct gap, at Γ, is weak: its Kane energy 2|p|²/m is 0.63 eV, as a mean over polarisations. The first transition at that point whose mean Kane energy is 1 eV or more lies 0.59 eV higher. But absorption is strong just above that gap, so the transition across the least direct gap doesn't describe the edge.", "Some polarisation reaches 1 per μm at 3.16 eV, but from 3.51 to 3.68 eV none does, and only at 4.71 eV do they all. The first polarisation lies at 44° from a and the last at 37° from c, 88° apart. In between, the strongest absorption falls back to 0.00 per μm, at 3.60 eV.", "Up to 10 eV, the mean ε₂, smoothed by 0.1 eV, has 6 peaks, of which the lowest in energy and the most prominent are 1.7 at 3.4 eV, 3.5 at 3.8 eV, 2.3 at 5.3 eV and 1.5 at 7.3 eV.", "Sunlight (AM1.5G) offers 3.0 mA/cm² above the band gap of 2.81 eV, of which a film 500 nm thick on a mirror, with no reflection at its front, absorbs 0.9 by direct transitions. With only the radiative loss of a perfect absorber with that gap, a film's efficiency would be 2.1%. With so indirect a gap a real film also absorbs with a phonon's help, as silicon does, and could be far more efficient.", "A weaker band lies below the main absorption, and the onset at 1 per μm may be either's.", "The remaining notes are on the crystal's structure and ground state.", "Its volume ends 5% smaller than in the measured structure from which it began. The calculation leaves out thermal and zero-point expansion."]}, "run_times": {"this_property": ["HSE06 single point with band energies (66 atoms, 20 k-points, bands at 7 k-points): 35 s on 32 vCPUs (Intel Xeon).", "r²SCAN+rVV10 single point with independent-particle optics (66 atoms, 32 k-points, 260 bands, k·p interpolation between the k-points): 98 s on 16 vCPUs (AMD EPYC).", "r²SCAN+rVV10 single point with independent-particle optics (66 atoms, 32 k-points, 1 k-point for the optics, 91 empty bands): 54 s on 16 vCPUs (Intel Xeon).", "Together these used 59 vCPU-minutes."]}}